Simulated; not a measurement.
{"formula": "SrMgB2O5", "space_group": "P2_1/c", "property": "point defect", "of": {"defect": "La on Sr's site"}, "method": {"name": "HSE06 supercell at one k-point, with the atoms held where r²SCAN left them after a search in PBEsol, and corrected for its size", "program": "VASP 6.6.1, with our DFT code for the band gap and the permittivities, and pydefect 0.10.1 for the correction"}, "notes": ["Charges from +1 to −1 were calculated, in a supercell of 144 atoms whose images lie 12.4 Å apart. There, at one mean-value k-point, away from Γ, VASP relaxed eleven defect structures with PBEsol, and then, with r²SCAN, the best at each charge that the defect held. A relaxation stops, often at its first step in the second functional, once it is predicted to gain under 4 meV more in the first or 8 meV in the second, and that gain is counted. One that runs out of steps may have up to 50 meV left. The size correction (after Kumagai and Oba) uses a static permittivity of 6.9 to 9.0 by axis.", "Where La has a partly filled d or f shell, its levels are less sure, since its structures and spins come from semilocal functionals, and a hybrid too can misplace such a shell.", "This La has its usual valence at a charge of +1, so at −1 the last electrons may be trapped on the host's atoms beside it. Only the nearest neighbours are listed, so longer bonds may be left out.", "The remaining notes are on the crystal's structure and ground state.", "The gap in r²SCAN is typically 20 to 30% too narrow, by our tests."], "caution": "Some of these results are doubtful; see the notes after them.", "values": {"host_band_gap_eV": 6.62, "stable_charges": [1, -1], "transition_levels": [{"charges": "+1/-1", "above_valence_band_eV": 5.4, "below_conduction_band_eV": 1.22}]}, "structure": {"cell": {"a": 6.466, "b": 5.333, "c": 12.036, "beta": 102.59}, "sites": [["Sr", "4e", 0.1852, 0.1097, 0.1905], ["Mg", "4e", 0.347, 0.5857, 0.3945], ["B", "4e", 0.183, 0.0904, 0.4325], ["B", "4e", 0.3558, 0.6334, 0.1172], ["O", "4e", 0.1281, 0.1817, 0.8845], ["O", "4e", 0.1514, 0.6226, 0.8699], ["O", "4e", 0.2849, 0.082, 0.5493], ["O", "4e", 0.3774, 0.6036, 0.2303], ["O", "4e", 0.3978, 0.6493, 0.5666]], "relaxed_in": "r²SCAN", "starting_structure": "a calculated one from the Materials Project"}, "ground_state": {"method": "r²SCAN", "program": "our DFT code", "energy_above_hull_meV_per_atom": 0, "magnetic_order": "none"}, "notes_on_the_results": {"notes": ["VASP then ran HSE06 on three of the defect's structures and on the perfect cell, with the atoms held. Those are the states that were stable in r²SCAN or might become so, with any other spin that lay lowest in PBEsol but that neither of the two could hold, and the hybrid hasn't tested any other charge. The valence-band top is the perfect cell's highest level, moved by r²SCAN's step from its k-point to the true top, and the gap of 6.6 eV is HSE06's by our DFT code.", "As the Fermi level rises through the gap, the defect's charge goes from +1 to −1. (+1/−1) lies 5.40 eV above the valence-band top and 1.22 eV below the conduction-band bottom. It takes more than one electron at once (negative U), and there the charge 0 lies 0.32 eV higher.", "Counting from the valence-band top, the study from r²SCAN's energies, in the same gap, has (+1/−1) at 5.38 eV.", "At a charge of +1, it has 9 O at 2.48 to 2.85 Å and 2 B at 2.89 to 2.95 Å, where Sr had 9 O at 2.54 to 2.97 Å and 2 B at 2.92 to 2.98 Å. At a charge of −1, it has 9 O at 2.44 to 2.87 Å and 3 B at 2.54 to 2.97 Å, where Sr had 9 O at 2.54 to 2.97 Å and 2 B at 2.92 to 2.98 Å.", "HSE06 often makes so wide a gap too narrow, by a few tenths of an eV or, in the widest, by over 2 eV, so levels may lie further from one edge or both than is given, and one just inside the true gap may be missed."], "on_the_method": {"known_error": "Twenty donors' levels were 0.13 eV from measured ones on average, but the eight deeper than 0.1 eV were 0.3 off and the worst 1.2."}}, "run_times": {"this_property": ["Our DFT code, r²SCAN single point (36 atoms, 24 k-points): 11 s on 4 vCPUs (AMD EPYC).", "Our DFT code, HSE06 single point with band energies (36 atoms, 12 k-points, bands at 2 k-points): 89 s on 16 vCPUs (AMD EPYC).", "Our DFT code, r²SCAN single point with band energies (36 atoms, 60 k-points, bands at 4 k-points): 10 s on 16 vCPUs (AMD EPYC).", "Our DFT code, r²SCAN DFPT Γ-point phonons, permittivity and Born charges with their ground state (36 atoms, 24 k-points, further k-points of its own for the field's response): 1.8 min on 16 vCPUs (AMD EPYC).", "pydefect, finite-size charge corrections, 12 runs: 2 s each on 4 vCPUs (AMD EPYC), summing to 24 s.", "Its runs, timed or not, include those on the perfect crystal, and the semilocal search for the defect's structures."]}}